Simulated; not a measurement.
{"formula": "Mg2PdAl3", "space_group": "R-3m", "property": "optical response and colour of a metal", "method": {"name": "r²SCAN", "program": "dft", "known_error": "In our tests on 21 metals, its reflectance near 633 nm missed the measured one by 4 percentage points in the median, but by 19 to 28 in copper, TiN and AuAl₂, and in an earlier test by 38 in VN."}, "notes": ["The spectrum is that of independent particles, without local fields or spin–orbit coupling. The free electrons' damping isn't calculated, but taken as 0.1 eV. The transitions between bands are smeared by 0.1 eV, and their lifetimes, which would smooth peaks and dips, are left out.", "A reflectance is a flat surface's at normal incidence, and the colour is that of its mirror reflection in daylight. They and ε are means over polarisations. The film is free-standing and has that mean ε, and the sunlight is AM1.5G. The sphere is far smaller than the wavelength, and a value for a range is a mean over photon energy. The dip is the lowest clear local minimum from 390 to 750 nm, and its place is only rough.", "The lowest plasmon is taken as the first energy at which ε₁ rises through zero with an ε₂ under 2, or under 5 if that zero is sharp. The strongest peak of energy loss can lie far higher. Over 8 eV ε₁ often grazes zero, so the plasmon can be many eV wide, and another zero could have counted. Its energy hasn't been tested against measurement."], "structure": {"cell": {"a": 5.32, "c": 12.598}, "sites": [["Mg", "6c", 0, 0, 0.3737], ["Pd", "3a", 0, 0, 0], ["Al", "9d", 0.5, 0, 0.5]], "relaxed_in": "r²SCAN", "starting_structure": "a calculated one, made by putting other elements into a structure from the Materials Project or the Crystallography Open Database and relaxing it with the learned potential PET-OMat"}, "values": {"unscreened_plasma_energy_of_free_electrons_eV": 6.06, "least_unscreened_plasma_energy_over_polarisations_eV": 4.98, "polarisation_of_plasmon_and_onset": "across c", "lowest_plasmon_eV": 15.06, "interband_onset_eV": null, "reflectance_percent": {"450 nm": 70, "550 nm": 65, "633 nm": 68, "650 nm": 68}, "permittivity_at_633_nm": {"ε1": -13, "ε2": 24}, "dip_in_reflectance": {"wavelength_nm": 540, "reflectance_percent": 65}, "interband_ε2": {"0.5 eV": 50, "0.75 eV": 60, "1 eV": 66, "1.25 eV": 41, "1.5 eV": 30, "2 eV": 23, "3 eV": 12, "5 eV": 5.1}, "plasmonic_quality_−ε1/ε2_at_633_nm": 0.54, "colour_CIELAB": {"L*": 85, "a*": 3, "b*": -3, "C*": 4}, "sunlight_absorbed_by_an_opaque_piece_percent": 28, "daylight_through_a_10_nm_film_percent": 18, "width_of_hyperbolic_range_eV": 0.0, "absorption_of_a_small_sphere_in_water_um2_per_um3": {"400 to 700 nm": 11, "700 to 1350 nm": 3.1}, "mean_interband_ε2_from_800_to_2500_nm": 51}, "ground_state": {"method": "r²SCAN", "program": "dft", "energy_above_hull_meV_per_atom": 36, "magnetic_order": "none"}, "notes_on_the_results": {"notes": ["The free electrons' plasma energy is 6.06 eV (6.5 across c and 5.0 along c). The plasmon is given for light polarised across c, where the crystal conducts best. With the transitions between bands, the lowest plasmon lies at 15.06 eV, where that polarisation's ε₁ rises through zero and ε₂, with the free electrons' part, is 0.40.", "Up to 8 eV, the mean ε₂ of the transitions between bands has a local peak of 70 at 0.9 eV. For light polarised across c, the ε₂ of the transitions between bands is already over 1 at 0.3 eV, the lowest energy that is looked at, so no onset is given. A clear window, in which it stays under 1 just above the plasmon, is looked for only where the plasmon lies under 5 eV.", "At 633 nm, depending on the polarisation, it reflects 70% across c and 64% along c, a contrast of 7 points by the unrounded values.", "The absorption of a small sphere of it in water has no strong, clear peak between 0.5 and 5 eV, but rises to 94 μm² per μm³ by 5 eV. The sphere's plasmon needs ε₁ near −3.5 and a small ε₂.", "From 0.70 eV to 1.03 eV, ε₁ is negative for one polarisation and positive for another. But to count as hyperbolic it has to be larger in size than ε₂ in both, and no such range is 0.05 eV wide. Within that stretch it comes nearest at 0.84 eV, where ε is −32 + 84i across c and 13 + 53i along c.", "The remaining notes are on the crystal's structure and ground state.", "The crystal lies 36 meV per atom above another structure of this formula, one from Alexandria in space group P6_3/mmc."]}, "run_times": {"this_property": ["r²SCAN single point with independent-particle optics (6 atoms, 676 k-points, 37 empty bands, k·p interpolation between the k-points): 16 min on 4 vCPUs (AMD EPYC)."]}}